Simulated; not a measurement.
{"formula": "SrLu2O4", "space_group": "Pnma", "property": "band gap", "method": {"name": "HSE06, without phonons or spin–orbit coupling, but for the values that name the coupling", "program": "dft"}, "notes": ["The change that spin–orbit coupling makes to the gap is from HSE06 made self-consistent with it."], "caution": "The crystal's structure or ground state is in some doubt; see the notes after the results.", "structure": {"cell": {"a": 9.965, "b": 3.331, "c": 11.73}, "sites": [["Sr", "4c", 0.2462, 0.25, 0.1508], ["Lu", "4c", 0.0739, 0.25, 0.3883], ["Lu", "4c", 0.0786, 0.25, 0.8912], ["O", "4c", 0.0757, 0.25, 0.5762], ["O", "4c", 0.2902, 0.25, 0.8306], ["O", "4c", 0.3776, 0.25, 0.521], ["O", "4c", 0.4816, 0.25, 0.2832]], "relaxed_in": "r²SCAN", "starting_structure": "a calculated one from the Open Quantum Materials Database"}, "values": {"band_gap_eV": 5.3, "gap_type": "direct", "valence_top_at": "Γ", "conduction_bottom_at": "Γ", "least_direct_gap_eV": 5.3, "band_gap_with_spin_orbit_eV": 5.28, "least_direct_gap_with_spin_orbit_eV": 5.28}, "ground_state": {"method": "r²SCAN", "program": "dft", "energy_above_hull_meV_per_atom": 0, "band_gap_eV": 4.07, "magnetic_order": "none"}, "notes_on_the_results": {"notes": ["The remaining notes are on the crystal's structure and ground state.", "Learned potentials relaxed some other structures of this formula and put them higher, and DFT didn't calculate them, so one may still be lower."], "on_the_method": {"known_error": "In our tests on crystals other than halides to which it gave 4 to 6 eV, HSE06 missed 14 measured band gaps by 0.4 eV on average, nearly always too narrow, and 28 edges of absorption by as much, either way."}}, "run_times": {"this_property": ["HSE06 single point with band energies (28 atoms, 12 k-points, bands at 4 k-points): 38 s on 16 vCPUs (AMD EPYC).", "r²SCAN+SOC single point with band energies (28 atoms, 20 k-points, with a search for the band edges over many further k-points): 36 s on 16 vCPUs (AMD EPYC).", "HSE06+SOC single point (28 atoms, 12 k-points): 2.0 min on 32 vCPUs (AMD EPYC).", "Together these used 84 vCPU-minutes."]}}